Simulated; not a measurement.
{"formula": "PaCo6Si4", "space_group": "P-6m2", "property": "orbital make-up of the electronic states", "method": {"name": "r²SCAN, with Löwdin's projections of the states", "program": "our DFT code", "known_error": "In our tests on 61 crystals, our DFT code and VASP agreed within 0.05 eV on a centre and 1 point on a share nine times in ten, but another choice of orbitals often changes a share by 10 to 60% of itself, and typically moves a centre by 0.1 eV, or by 0.3 for an early metal's d and 0.7 for a metal's p."}, "notes": ["Our DFT code projects the states on free atoms' orbitals, made orthogonal by Löwdin's method, and our own script averages over energy, so counts and shares are approximate.", "A shell's centre is the mean energy of the middle 80% of its filled states, over all its element's atoms, and its marks are the means around their 10% and 90% points. Its count includes its share of the bonds, so a formally empty shell has one too.", "Energies are from the Fermi level, and states are counted down to −12 eV, or −17 for Pa 6d and Si 3p. A shell may have gaps between its marks, so its centre is a mean and needn't be a level. Weight in a distant band can pull a mark far out, and the centre too.", "In reality the 5f states of Pa are much changed by spin–orbit coupling and by correlation, which are left out, so their figures are only a rough guide.", "Densities of states are of both spins, and are converged to about 5%, except beside narrow peaks and in dips. Those at the Fermi level are averaged over about 0.1 eV, so beside a steep edge they take in its tail.", "The rest of the states lies in shells that aren't named, such as most elements' outer s, or in no orbital, as between the atoms. Most metals' empty p shells aren't projected on, so their neighbours' counts and shares take in part of that weight.", "The d shell of Pa is wide enough to take in part of the neighbours' states, so its weight in the filled states and at the Fermi level can be too high.", "The remaining notes are on the crystal's structure and ground state.", "Few compounds of Pa have been made, so a missing competing phase is likelier than usual.", "DFT can miss strong correlation in the 5f bands of protactinium, so the real states at the Fermi level may be quite different.", "r²SCAN can give a metal moments that are too large, or that the real one lacks, and can choose the wrong order."], "caution": "The crystal's structure or ground state is in some doubt; see the notes after the results.", "structure": {"cell": {"a": 6.52, "c": 3.633}, "sites": [["Pa", "1a", 0, 0, 0], ["Co", "3j", 0.5335, 0.4665, 0], ["Co", "3k", 0.2021, 0.7979, 0.5], ["Si", "1c", "1/3", "2/3", 0], ["Si", "3k", 0.7981, 0.2019, 0.5]], "relaxed_in": "r²SCAN", "starting_structure": "a calculated one from the Alexandria database"}, "values": {"filled_shells": {"Pa 6d": {"electrons_per_atom": 3.5, "centre_eV": -3.71, "lower_mark_eV": -8.4, "upper_mark_eV": -1.1}, "Pa 5f": {"electrons_per_atom": 1.7, "centre_eV": -1.75, "lower_mark_eV": -4.3, "upper_mark_eV": -0.4}, "Co 3d": {"electrons_per_atom": 8.0, "centre_eV": -2.12, "lower_mark_eV": -4.3, "upper_mark_eV": -0.8}, "Si 3p": {"electrons_per_atom": 2.9, "centre_eV": -4.4, "lower_mark_eV": -7.8, "upper_mark_eV": -1.7}}, "states_at_the_fermi_level_per_eV_per_atom": 0.43, "mean_states_per_eV_per_atom_in_ranges_from_the_fermi_level": {"−1.5 to 0 eV": 1.16, "−0.3 to 0 eV": 0.53, "0 to 0.3 eV": 0.46, "0 to 1.5 eV": 1.07}, "shares_at_the_fermi_level_percent": {"Co 3d": 66, "Si 3p": 13, "Pa 5f": 9, "Pa 6d": 6, "the rest": 6}, "states_at_the_fermi_level_per_eV_per_atom_of_its_element": {"Pa 6d": 0.27, "Pa 5f": 0.41, "Co 3d": 0.51, "Si 3p": 0.16}}, "ground_state": {"method": "r²SCAN", "program": "our DFT code", "energy_above_hull_meV_per_atom": 0, "magnetic_order": "antiferromagnetic", "kind_of_order_is_decided_in_this_method": false}, "notes_on_the_results": {"notes": ["Within 1.5 eV of the Fermi level the density of states, per eV and atom and averaged over about 0.1 eV, is highest (2.16) at +1.10 eV. Within 1.5 eV of the Fermi level it is lowest (0.43) at the Fermi level.", "The remaining notes are on the crystal's structure and ground state.", "The magnetic order is undecided, since the lowest states are too close to rank with confidence."]}, "run_times": {"this_property": ["Our DFT code, r²SCAN single point with density of states (22 atoms, 240 k-points, 1,080-point k-mesh for the density of states, spin-polarised): 6.3 min on 16 vCPUs (Intel Xeon)."]}}